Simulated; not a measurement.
{"formula": "RuN2", "space_group": "Pnnm", "property": "Bader charges", "method": {"name": "r²SCAN, with Bader's analysis of the density", "program": "our DFT code", "known_error": "In our tests on over 100 crystals, our DFT code's and VASP's mean charges of an element differed by 0.01 e in the median, and by about 0.3 e at most, in perchlorates, where our DFT code's match a calculation with all the electrons."}, "notes": ["A Bader charge is not an oxidation state: in a salt it's usually smaller, and in an alloy it also counts how the atoms share the space.", "Our own script averages the atoms' charges, and gives any maximum of the density on a bond between two like atoms of a non-metal or metalloid to those atoms.", "Electrons between the atoms, as in an electride, count as an atom's unless the density has a maximum there."], "structure": {"cell": {"a": 4.065, "b": 4.889, "c": 2.71}, "sites": [["Ru", "2a", 0, 0, 0], ["N", "4g", 0.1218, 0.409, 0]], "relaxed_in": "r²SCAN", "starting_structure": "a calculated one from the Open Quantum Materials Database"}, "values": {"mean_charges_e": {"Ru": 1.22, "N": -0.61}, "mean_basin_volumes_Å3": {"Ru": 11.2, "N": 7.8}}, "ground_state": {"method": "r²SCAN", "program": "our DFT code", "energy_above_hull_meV_per_atom": 270, "magnetic_order": "none"}, "run_times": {"this_property": ["Our DFT code, r²SCAN single point with Bader charges (6 atoms, 1,512 k-points): 8 s on 4 vCPUs (AMD EPYC)."]}}